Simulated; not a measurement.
{"property": "binding energies and charge levels of a defect pair", "host": "α-quartz SiO₂", "formula": "SiO2", "space_group": "P3_221", "defect": "a vacancy of Si next to an interstitial H", "symbol": "v_Si–H_i", "method": "The defects' values and the gaps are calculated by DFT, and not measured. The main ones are the hybrid HSE06's, with PBE0's and r²SCAN's beside them where those were obtained. The program is the DFT code, a plane-wave PAW code, at 420 eV, with one mean-value k-point in each supercell. In every functional the cell is held at r²SCAN's lattice, and the host's sites and the distances between them are r²SCAN's. At each charge r²SCAN relaxed many starts in the small cell (sites, bonds made or broken, spins and random moves), and the best of those in the main cell. HSE06 then relaxed the best few at the charges that might be stable, with further starts where a carrier might settle on one atom. PBE0, whose gap is wider, relaxed HSE06's lowest states again. Charged cells have Kumagai and Oba's correction (Phys. Rev. B 89, 195205), by our own code, with the static permittivity. Band edges are the perfect crystal's in the same functional, a hybrid's from a coarse mesh plus r²SCAN's change to a fine one, and they aren't shifted to the measured gap. As a check of the size, r²SCAN's lowest structures were relaxed again in the large cell. There is no spin–orbit coupling, dispersion term or vibrational energy. Each run's spin is collinear and fixed. Open shells with no net spin were tried only on dangling bonds in a covalent crystal, or where some moments had turned over by themselves. Holes on separate anions were mostly tried only with parallel spins, so their net spin is undecided.", "known_error": "Against 60 measured levels of pairs, most of them in Si and none a deep one in an oxide, this method's HSE06 missed by 0.09 eV on average and by at most 0.42, so close levels or spins may be in the wrong order, and 14 of the 60 came out metastable or at or beyond a band's edge. Against 18 measured binding energies HSE06 missed by 0.21 eV on average and by at most 0.74, nearly always binding too strongly. Other functionals' values weren't checked against measurements. Levels in wide-gap oxides and nitrides are probably less sure, since they move with the share of exact exchange. The large cell moved about 95% of r²SCAN's levels and bindings by 0.09 eV or less, though it tends to move a layered host's further. Searching 61 defects again, with three times the random moves, found a lower state in HSE06 for 5 of them, by 0.2 to 0.5 eV, and at 7 of 183 stable charges.", "definitions": "The two parts are nearest neighbours of their kinds of site, and an interstitial lies beside its partner or on an atom beside it. A binding energy is the separate parts' energy less the pair's, so it's positive where they attract. At a fixed charge the parts share it in the cheapest way that their counted states allow, which may leave a hole (h⁺) or an electron (e⁻) to the crystal. At a given Fermi level each has its own stable charge, and electrons come and go at that level. A neutral defect is the lowest of its neutral state and its charged ones with their carriers given to the crystal, at the band's edge or self-trapped. Each charge has the lowest sites, shape and spin that were found for it, so a level may join states on unlike sites. Levels are thermodynamic. Stable charges, structures and unlabelled values are HSE06's. A level at or just beyond an edge is of a localised state, and may lie inside the real gap, above all where HSE06's is too narrow. Another functional's values are for the same charges, from its own valence band, and may lie outside its own gap. They're left out where no such state was obtained in it, or its lowest isn't counted. A state isn't counted if a carrier has over 30% of its weight spread on the far half of the atoms, so shallow, hydrogen-like levels are missing, and such a donor or acceptor shows as charged across the gap. Nor is one in which the host breaks down at an extreme charge, by joining its anions with more holes than the parts bring or by further atoms leaving their sites, though most that have a milder charge's shape do count, as do most pairs with v_O at +2. Such states weren't searched in full. A state's energy is its cell's less the perfect cell's, with its electrons exchanged at the valence band's top and no reservoir for its atoms. Its nearest atoms are in Å from its middle. An atom's moment is the spin in its share of the cell, which can be a neighbour's dangling bond's. A small v is a vacancy.", "notes_with_values_in_HSE06_unless_they_name_another_method": ["Some of these results are doubtful; see the notes after them."], "band_gap_eV": {"HSE06": 7.78, "PBE0": 8.55, "r2SCAN": 6.6}, "binding_energies": {"at_fixed_charge": [{"reaction": "v_Si(0) + H_i(+1) → v_Si–H_i(+1)", "binding_eV": {"HSE06": 1.84, "PBE0": 1.84, "r2SCAN": 1.86}}, {"reaction": "v_Si(-1) + H_i(+1) → v_Si–H_i(0)", "binding_eV": {"HSE06": 3.83, "PBE0": 3.83, "r2SCAN": 3.69}}, {"reaction": "v_Si(-2) + H_i(+1) → v_Si–H_i(-1)", "binding_eV": {"HSE06": 4.63, "PBE0": 4.63, "r2SCAN": 4.64, "r2SCAN_in_the_large_cell": 4.92}}, {"reaction": "v_Si(-3) + H_i(+1) → v_Si–H_i(-2)", "binding_eV": {"HSE06": 5.62, "PBE0": 5.62, "r2SCAN": 5.47, "r2SCAN_in_the_large_cell": 5.61}}, {"reaction": "v_Si(-2) + H_i(-1) → v_Si–H_i(-3)", "binding_eV": {"HSE06": 5.94, "PBE0": 5.94, "r2SCAN": 5.95, "r2SCAN_in_the_large_cell": 5.86}}], "by_fermi_level_in_HSE06": [{"fermi_level": "the valence band's top", "reaction": "v_Si(0) + H_i(+1) → v_Si–H_i(+1)", "doubt": "Undecided, since in HSE06 it would move by -2.6 eV with the rearranged states that aren't counted.", "binding_eV": {"HSE06": 1.84}}, {"fermi_level": "mid-gap", "reaction": "v_Si(0) + H_i(+1) + 2 e⁻ → v_Si–H_i(-1)", "binding_eV": {"HSE06": 3.88}}, {"fermi_level": "the conduction band's bottom", "reaction": "v_Si(-4) + H_i(-1) → v_Si–H_i(-3) + 2 e⁻", "binding_eV": {"HSE06": 1.2}}], "between_neutral_defects_in_HSE06": {"binding_eV": {"HSE06": 5.06}, "with_their_carriers_in_the_crystal": []}}, "stable_charges_in_HSE06": [1, 0, -1, -2, -3], "charge_transition_levels": [{"transition": "(+1/0)", "above_valence_band_eV": {"HSE06": 2.35, "PBE0": 2.74, "r2SCAN": 1.46}, "below_conduction_band_in_HSE06_eV": 5.44}, {"transition": "(0/-1)", "above_valence_band_eV": {"HSE06": 3.39, "PBE0": 3.79, "r2SCAN": 2.41}, "below_conduction_band_in_HSE06_eV": 4.39}, {"transition": "(-1/-2)", "above_valence_band_eV": {"HSE06": 4.41, "PBE0": 4.8, "r2SCAN": 3.41, "r2SCAN_in_the_large_cell": 3.6}, "below_conduction_band_in_HSE06_eV": 3.37}, {"transition": "(-2/-3)", "above_valence_band_eV": {"HSE06": 4.53, "PBE0": 4.93, "r2SCAN": 3.69, "r2SCAN_in_the_large_cell": 3.88}, "below_conduction_band_in_HSE06_eV": 3.25}], "parts_alone": {"v_Si": {"stable_charges_in_HSE06": [0, -2, -3, -4], "charge_transition_levels": [{"transition": "(0/-2)", "above_valence_band_eV": {"HSE06": 4.26, "PBE0": 4.66, "r2SCAN": 3.32}, "below_conduction_band_in_HSE06_eV": 3.52}, {"transition": "(-2/-3)", "above_valence_band_eV": {"HSE06": 5.4, "PBE0": 5.79, "r2SCAN": 4.24, "r2SCAN_in_the_large_cell": 4.29}, "below_conduction_band_in_HSE06_eV": 2.39}, {"transition": "(-3/-4)", "above_valence_band_eV": {"HSE06": 5.43, "PBE0": 5.83, "r2SCAN": 4.71, "r2SCAN_in_the_large_cell": 4.36}, "below_conduction_band_in_HSE06_eV": 2.35}], "levels_of_metastable_charges_between": [{"transition": "(0/-1)", "above_valence_band_eV": {"HSE06": 4.34, "PBE0": 4.73, "r2SCAN": 3.29}, "below_conduction_band_in_HSE06_eV": 3.44}, {"transition": "(-1/-2)", "above_valence_band_eV": {"HSE06": 4.19, "PBE0": 4.59, "r2SCAN": 3.35, "r2SCAN_in_the_large_cell": 3.59}, "below_conduction_band_in_HSE06_eV": 3.59}]}, "H_i": {"stable_charges_in_HSE06": [1, -1], "charge_transition_levels": [{"transition": "(+1/-1)", "above_valence_band_eV": {"HSE06": 5.12, "PBE0": 5.52, "r2SCAN": 4.2, "r2SCAN_in_the_large_cell": 4.21}, "below_conduction_band_in_HSE06_eV": 2.66}], "levels_of_metastable_charges_between": [{"transition": "(+1/0)", "above_valence_band_eV": {"HSE06": 5.57, "PBE0": 5.96, "r2SCAN": 4.54, "r2SCAN_in_the_large_cell": 4.53}, "below_conduction_band_in_HSE06_eV": 2.21}, {"transition": "(0/-1)", "above_valence_band_eV": {"HSE06": 4.68, "PBE0": 5.08, "r2SCAN": 3.87, "r2SCAN_in_the_large_cell": 3.89}, "below_conduction_band_in_HSE06_eV": 3.11}]}}, "states": [{"method": "HSE06", "charge": 1, "stable_for_fermi_levels_eV": [0.0, 2.35], "net_spin_μB": 2, "structure": "One O lies between the sites, with 2 Si at 1.69 to 1.70 Å and 1 H at 2.13 Å. One Si lies between the sites, with 4 O at 1.57 to 1.80 Å. One H lies between the sites, with 1 O at 0.96 Å. One O lies 0.83 Å from a 2-fold site of O, with 1 O at 1.19 Å. A 2-fold site of O is empty, 1.69 Å from the O, 4.78 Å from the Si and 1.97 Å from the H. A 4-fold site of Si is empty, 1.63 Å from the O, 4.55 Å from the Si and 1.24 Å from the H. A 2-fold site of O is empty, 1.39 Å from the O, 5.69 Å from the Si and 2.40 Å from the H. A 4-fold site of Si is empty, 4.42 Å from the O, 1.51 Å from the Si and 3.80 Å from the H. Its largest moments, in μB, are 1.02 on O and 0.96 on O.", "energy_eV": {"HSE06": 630.499}, "of_which_Kumagai_Oba_correction_eV": 0.254, "nearest_atoms": ["O 1.59 -1.31 0.68", "Si -2.02 2.33 -2.13", "O -0.25 0.48 -0.52", "H -0.43 -1.18 1.37", "O -0.68 -0.78 2.20", "O 0.40 1.24 0.11", "Si 2.56 -1.07 2.04", "O -2.39 0.84 -2.49", "O -2.49 2.79 -0.69", "O -0.49 2.70 -2.39", "Si 1.70 -2.35 -0.66", "O -2.90 3.36 -3.32", "O 2.71 0.34 2.91", "O 0.44 -3.05 -1.49", "O 2.54 -1.64 -1.82", "O 4.08 -1.35 1.55", "Si 0.22 -4.25 -2.63", "O -3.30 -0.67 -4.42", "O 2.53 2.26 4.74", "O -0.23 -5.62 -1.89", "O 4.52 0.61 5.05", "O 5.71 -1.62 5.38"]}, {"method": "HSE06", "charge": 0, "stable_for_fermi_levels_eV": [2.35, 3.39], "net_spin_μB": 1, "structure": "One O lies between the sites, with 2 Si at 1.69 to 1.70 Å and 1 H at 2.20 Å. One H lies between the sites, with 1 O at 0.96 Å. One O lies 0.78 Å from a 2-fold site of O, with 1 O at 1.32 Å. A 2-fold site of O is empty, 1.66 Å from the O, 2.01 Å from the H and 2.98 Å from the O. A 4-fold site of Si is empty, 1.60 Å from the O, 0.94 Å from the H and 1.81 Å from the O. A 2-fold site of O is empty, 1.34 Å from the O, 2.23 Å from the H and 2.28 Å from the O. Its largest moments, in μB, are 0.72 on O and 0.27 on O.", "energy_eV": {"HSE06": 632.847}, "of_which_Kumagai_Oba_correction_eV": 0, "nearest_atoms": ["O -0.27 1.82 -0.30", "O 0.96 -0.79 -0.06", "H -1.07 -0.31 0.62", "O -1.37 -0.50 1.51", "O -1.09 1.07 -1.04", "Si 1.91 -0.57 1.33", "Si 1.02 -1.92 -1.32", "O 2.05 0.81 2.27", "O -0.24 -2.68 -2.13", "Si -0.45 -3.87 -3.28", "O -0.92 -5.24 -2.56", "O 3.85 1.05 4.42"], "next_state_found": {"method": "HSE06", "higher_by_eV": {"HSE06": 0.49}, "net_spin_μB": 1, "structure": "One H lies between the sites, with 1 O at 0.96 Å. A 4-fold site of Si is empty, 1.18 Å from the H. Of the host's other atoms, these have drawn together: O–O from 2.64 to 1.45 Å. Its largest moments, in μB, are 0.90 on O."}}, {"method": "HSE06", "charge": -1, "stable_for_fermi_levels_eV": [3.39, 4.41], "net_spin_μB": 0, "structure": "One H lies between the sites, with 1 O at 1.05 Å. A 4-fold site of Si is empty, 1.10 Å from the H. Of the host's other atoms, these have drawn together: O–O from 2.64 to 1.44 Å.", "energy_eV": {"HSE06": 636.236}, "of_which_Kumagai_Oba_correction_eV": 0.45, "nearest_atoms": ["H 0.20 0.51 -0.06", "O -0.66 1.03 -0.38", "O 1.34 -0.17 0.46", "O -1.04 -1.71 0.81", "O -0.85 -1.89 -0.62", "O 1.37 -1.78 -2.36", "O -2.14 0.12 2.63"], "next_state_found": {"method": "HSE06", "higher_by_eV": {"HSE06": 0.04}, "net_spin_μB": 0, "structure": "One O lies between the sites, with 1 O at 1.46 Å and 1 Si at 1.76 Å. One H lies between the sites, with 1 O at 0.97 Å. A 4-fold site of Si is empty, 1.69 Å from the O and 1.01 Å from the H. A 2-fold site of O is empty, 1.15 Å from the O and 2.14 Å from the H. The two empty sites are 1.62 Å apart. Those two atoms are 2.52 Å apart. Of the host's other atoms, these have drawn together: O–Si from 3.53 to 1.87 Å."}}, {"method": "HSE06", "charge": -2, "stable_for_fermi_levels_eV": [4.41, 4.53], "net_spin_μB": 1, "structure": "One O lies between the sites, with 2 Si at 1.60 to 1.82 Å. One H lies between the sites, with 1 O at 1.06 Å. A 2-fold site of O is empty, 1.04 Å from the O and 2.29 Å from the H. A 4-fold site of Si is empty, 1.73 Å from the O and 1.05 Å from the H. The two empty sites are 1.61 Å apart. Those two atoms are 2.71 Å apart. Its largest moments, in μB, are 0.88 on O.", "energy_eV": {"HSE06": 640.647}, "of_which_Kumagai_Oba_correction_eV": 1.603, "nearest_atoms": ["O -1.08 0.59 0.23", "H 1.20 -0.84 0.01", "O 1.75 -0.35 0.78", "Si -1.36 1.25 -1.20", "O 0.55 -1.45 -1.10", "Si -1.95 -0.47 1.42", "O -0.81 -1.64 1.30", "O -0.17 1.91 -2.18"], "next_state_found": {"method": "HSE06", "higher_by_eV": {"HSE06": 0.15}, "net_spin_μB": 1, "structure": "One H lies between the sites, with 1 O at 1.03 Å. A 4-fold site of Si is empty, 1.02 Å from the H. Its largest moments, in μB, are 0.68 on O and 0.28 on O."}}, {"method": "HSE06", "charge": -3, "stable_for_fermi_levels_eV": [4.53, 7.78], "net_spin_μB": 0, "structure": "One Si lies between the sites, with 4 O at 1.60 to 1.63 Å. One O lies between the sites, with 2 Si at 1.60 to 1.62 Å. One O lies between the sites, with 2 Si at 1.58 to 1.83 Å. One H lies between the sites, with 1 O at 1.04 Å. A 4-fold site of Si is empty, 1.65 Å from the Si, 2.42 Å from the O and 5.15 Å from the O. A 4-fold site of Si is empty, 2.82 Å from the Si, 2.47 Å from the O and 2.66 Å from the O. A 2-fold site of O is empty, 1.72 Å from the Si, 1.12 Å from the O and 3.73 Å from the O. A 2-fold site of O is empty, 2.72 Å from the Si, 1.56 Å from the O and 1.45 Å from the O.", "energy_eV": {"HSE06": 645.176}, "of_which_Kumagai_Oba_correction_eV": 3.055, "nearest_atoms": ["Si -0.81 -0.81 1.19", "O 0.52 -0.35 0.42", "O 1.37 1.69 -1.28", "H -1.31 0.82 -2.01", "O -1.65 1.78 -1.80", "Si 1.56 0.84 0.04", "O -1.02 -0.52 -2.44", "O -0.90 -2.42 1.25", "O -1.05 -0.27 2.69", "O -2.05 -0.22 0.31", "O 0.94 -2.03 3.72", "Si 2.27 2.38 -2.71", "Si -2.50 2.45 -2.95"], "next_state_found": {"method": "HSE06", "higher_by_eV": {"HSE06": 0.42}, "net_spin_μB": 0, "structure": "One Si lies between the sites, with 4 O at 1.60 to 1.63 Å. One O lies between the sites, with 2 Si at 1.60 to 1.62 Å. One O lies between the sites, with 2 Si at 1.58 to 1.83 Å. One H lies between the sites, with 1 O at 1.05 Å. A 4-fold site of Si is empty, 1.67 Å from the Si, 2.39 Å from the O and 5.09 Å from the O. A 2-fold site of O is empty, 1.71 Å from the Si, 1.06 Å from the O and 3.66 Å from the O. A 2-fold site of O is empty, 2.70 Å from the Si, 1.62 Å from the O and 1.42 Å from the O. A 4-fold site of Si is empty, 2.79 Å from the Si, 2.52 Å from the O and 2.67 Å from the O."}}], "search": {"charges_tried": [-5, -4, -3, -2, -1, 0, 1, 2, 3], "r2SCAN_relaxations_in_the_small_cell": 549, "r2SCAN_relaxations_in_the_main_cell": 64, "HSE06_relaxations": 30}, "host_crystal": {"lattice": "relaxed in r²SCAN", "primitive_cell_Å": ["4.9208 0.0000 0.0000", "-2.4604 4.2615 0.0000", "0.0000 0.0000 5.4165"], "atoms_Å": ["Si 2.3079 0.0000 3.6110", "Si -1.1539 1.9987 1.8055", "Si 1.3064 2.2628 0.0000", "O -1.0889 3.1153 2.9720", "O 0.3069 1.7608 1.1665", "O 0.7820 3.6469 4.7775", "O 3.2424 0.6146 2.4444", "O 1.3715 1.1462 4.2499", "O 2.7673 2.5007 0.6389"], "static_permittivity_in_r2SCAN_xx_yy_zz": [4.4, 4.4, 4.6], "supercells": {"small": {"atoms": 72, "nearest_image_Å": 10.1}, "main": {"atoms": 144, "nearest_image_Å": 13, "matrix": [[-2, 1, 0], [-2, -3, 0], [2, 1, 2]], "k_point": [0.23, -0.23, -0.25]}, "large": {"atoms": 288, "nearest_image_Å": 16.9}}}, "notes_on_the_results": {"notes_with_values_in_HSE06_unless_they_name_another_method": ["v_Si–H_i(-1) moves, in r²SCAN, by -0.20 eV in the large cell, so its energy isn't converged with the size.", "v_Si–H_i(-3) has a charge correction of 3.1 eV, so its energy is less sure.", "v_Si–H_i(-3) fits a point charge poorly, so its correction may be off by 0.4 eV, by a rough estimate.", "v_Si–H_i(+2) has a state in which atoms of the host have joined or left their sites to take the further holes, which isn't counted. It would lie under the less positive charges for a Fermi level below 0.63 eV.", "v_Si–H_i(+3) has a state in which atoms of the host have joined or left their sites to take the further holes, which isn't counted. It would lie under the less positive charges for a Fermi level below 0.40 eV.", "v_Si(-2) has more of the host's atoms off their sites than at -4, so its further carriers may be held by the rearranged host as much as by the defect.", "v_Si(-3) has a charge correction of 3.2 eV, so its energy is less sure.", "v_Si(-3) fits a point charge poorly, so its correction may be off by 0.3 eV, by a rough estimate.", "v_Si(-4) moves, in r²SCAN, by -0.25 eV in the large cell, so its energy isn't converged with the size.", "v_Si(-4) has a charge correction of 5.5 eV, so its energy is less sure.", "v_Si(-4) fits a point charge poorly, so its correction may be off by 0.4 eV, by a rough estimate.", "v_Si(+1) has a state in which atoms of the host have joined or left their sites to take the further holes, which isn't counted. It would lie under the less positive charges for a Fermi level below 1.34 eV.", "v_Si(+2) has a state in which atoms of the host have joined or left their sites to take the further holes, which isn't counted. It would lie under the less positive charges for a Fermi level below 1.71 eV."]}, "run_times": ["search of many r²SCAN relaxations, four at a time, in the small cell, 15 runs (71 to 73 atoms): 461 to 1,796 s each on 16 vCPUs (AMD EPYC).", "r²SCAN relaxation, in the main cell, 65 runs: 29 to 559 s each on 8 vCPUs (AMD EPYC).", "HSE06 band edges, in the primitive cell (9 atoms): 14 s on 32 vCPUs (AMD EPYC).", "r²SCAN band edges, in the primitive cell, 2 runs (9 atoms): 5 to 16 s each on 32 vCPUs (AMD EPYC).", "HSE06 relaxation, in the main cell, 31 runs: 5 to 24 s each on one H100.", "r²SCAN relaxation, in the large cell: 27 s on 32 vCPUs (AMD EPYC).", "r²SCAN relaxation, in the large cell, 5 runs: 6 to 10 s each on one H100.", "PBE0 relaxation, in the main cell, 6 runs: 5 to 8 s each on one H100.", "PBE0 band edges, in the primitive cell (9 atoms): 12 s on 32 vCPUs (AMD EPYC)."]}